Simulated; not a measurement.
{"formula": "LaYP2", "space_group": "R-3m", "property": "relaxed structure and formation energy", "method": {"name": "r²SCAN+rVV10", "program": "dft"}, "notes": ["A learned potential took the relaxation's first steps, and DFT finished it. No distortion of lower symmetry was looked for, except any that an order of spins or orbitals brings, so the crystal may be unstable against one.", "The hull is built from a list of measured and predicted phases of these elements, in the same method. Most of those were relaxed by a learned potential and then loosely by DFT, which in a few left the potential's cell as it was.", "In our tests the cohesive energies of 22 transition metals missed by 0.4 eV per atom on average, and a compound carries its elements' errors in proportion.", "The states at the Fermi level are averaged over about 0.1 eV.", "Our list of phases has no other structure of this formula, so none was compared."], "structure": {"cell": {"a": 4.143, "c": 20.295}, "sites": [["La", "3a", 0, 0, 0], ["Y", "3b", 0, 0, 0.5], ["P", "6c", 0, 0, 0.2454]], "relaxed_in": "r²SCAN+rVV10", "before_relaxation": {"source": "a calculated one from the Alexandria database", "space_group": "R-3m", "cell": {"a": 4.148, "c": 20.286}, "sites": [["La", "3a", 0, 0, 0], ["Y", "3b", 0, 0, 0.5], ["P", "6c", 0, 0, 0.2456]]}}, "values": {"formation_energy_eV_per_atom": -1.837, "energy_above_hull_meV_per_atom": 15, "cohesive_energy_eV_per_atom": 5.75, "band_gap_eV": 0.0, "states_at_fermi_level_per_eV_per_atom": 0.06, "unenhanced_sommerfeld_coefficient_mJ_per_K2_per_mol_of_atoms": 0.13, "density_g_per_cm3": 4.78, "volume_Å3_per_atom": 25.14, "magnetic_order": "none", "dimensions_of_bonding": 3, "is_polar": false, "nearest_neighbours_Å": {"Y–P": 2.88, "La–P": 2.98}, "neighbours": {"La": "6 P at 2.98 Å [LaP₆ octahedron]", "Y": "6 P at 2.88 Å [YP₆ octahedron]", "P": "3 Y at 2.88 Å and 3 La at 2.98 Å"}, "lowest_mixture_of_other_formulas": [{"formula": "LaP", "space_group": "Fm-3m", "share_of_atoms": 0.5, "formation_energy_eV_per_atom": -1.819, "structure_is_from": "the Materials Project"}, {"formula": "YP", "space_group": "Fm-3m", "share_of_atoms": 0.5, "formation_energy_eV_per_atom": -1.885, "structure_is_from": "the Materials Project"}], "energy_above_that_mixture_meV_per_atom": 15}, "notes_on_the_results": {"notes": ["Through its 6 P, La shares edges with 6 La and 6 Y, and corners with 6 Y. Through its 6 P, Y shares edges with 6 La and 6 Y, and corners with 6 La.", "The formation energy is relative to double hcp La, hcp Y (ferromagnetic in r²SCAN+rVV10, unlike the real metal; the moments lower that metal by about 40 meV per Y atom) and black P (measured enthalpies usually start from red P or else from white P, which lies higher).", "The relaxed crystal is itself among the listed phases, one from Alexandria.", "No lower state came from starting with parallel spins.", "It has no gap, as the valence and conduction bands overlap, by at least 0.22 eV."], "on_the_method": {"known_error": "On compounds with a large volume per atom in our tests, it missed measured formation enthalpies by 0.06 eV per atom and volumes by 1.7% on average. Its competing phases and elements may have used any of our builds. Put on one zero, their energies agreed within 0.13 meV per atom in nine of ten, but about one magnetic run in fifty ended in another state."}}, "run_times": {"relaxation_and_ground_state": ["The learned potential PET-MAD, first guess at the structure, which DFT may not use (4 atoms): 12 s on 4 vCPUs (AMD EPYC).", "r²SCAN+rVV10 single point, 4 runs (4 atoms): from 6 s (108 k-points, spin-polarised) to 9 s (392 k-points, spin-polarised, light settings) on 4 vCPUs (AMD EPYC), summing to 28 s.", "r²SCAN+rVV10 relaxation (4 atoms, 392 k-points, 4 steps): 12 s on 4 vCPUs (AMD EPYC).", "r²SCAN+rVV10 relaxation (4 atoms, 2,048 k-points, 4 steps): 12 s on 16 vCPUs (AMD EPYC).", "r²SCAN+rVV10 single point with band energies, 2 runs (4 atoms, 500 k-points): 6 s (bands at 9 k-points) and 9 s (bands at 213 k-points) on 4 vCPUs (AMD EPYC).", "r²SCAN+rVV10 single point with band energies (4 atoms, 500 k-points, bands at 739 k-points): 6 s on 16 vCPUs (AMD EPYC).", "Together these used 9.3 vCPU-minutes."]}}